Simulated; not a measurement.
{"film": "amorphous In–Zn oxide (In:Zn = 1:2)", "defect": "an oxygen vacancy", "method": "Plane-wave PAW DFT in VASP 6.6.1, with the potentials In_d, Ga_d_GW, Zn, O and H, at 450 eV, in a periodic amorphous cell of about 72 metal atoms, made self-consistent at the one k-point (¼, ¼, ¼). Each run begins with a rough one in PBEsol, which in a charged cell gives a BRMIX warning, as it starts from neutral atoms. Every run is a single point at a structure that r²SCAN relaxed in our DFT code, in a cell that a learned potential had quenched. A defect's structure is a minimum from a search about one site. It needn't be the lowest there, nor its charge the stable one. The cell has one defect for about 100 O, and a uniform background cancels any charge. Its O are matched to the perfect film's by the least movement, which also names any vacant site, and a distance from the defect is from the nearest of that site and its H. The O K edge is the absorption of X-rays by one O's 1s electron, in the dipole approximation, as the mean of three polarisations. The cell is made self-consistent, without spin, with a whole 1s electron or half of one taken from that O and from the cell, in the meta-GGA r²SCAN or LAK. With that density held, the empty levels are found at four special k-points. A line's energy is its level, plus the cost in total energy of the whole hole in the same functional, plus one constant for each method, which puts crystalline ZnO's highest peak at 537.6 eV, the median of seven published spectra, which span 1.1 eV. Lines are Gaussians, 1 eV wide at half height, and there are no vibrations or excitations of a second electron. Everything is for 528 to 548 eV. The edge is where the cross-section first reaches 0.25 Mb, the mean energy is weighted by it, and a peak is a maximum that stands out by 3% of the highest. An initial-state shift is the depth of r²SCAN's 1s level with no hole, less the mean in the perfect cell. For that, the levels of the half of the atoms that lie furthest from the defect are aligned with the perfect cell's. The O is the hydroxyl's, or at a vacancy the one within 4 Å whose level the vacancy changes most, up or down. It's compared with the O at the same site of the perfect film. A film's spectrum would be the mean over all its O. The initial-state shifts aren't corrected for the charged defect's periodic images or background. In, Ga and Zn count as bonded to O within 2.65, 2.35 and 2.5 Å, and to H within 2.45, 2.2 and 2.25, and H to O within 1.3.", "film's_making": "The film is modelled by 7 cubic, periodic and stoichiometric cells of 156 atoms, with no surface and no hydrogen of their own. A learned potential cooled each from a melt, at 10 K/ps from 1,900 to 700 K, at no pressure. 1 more of this film's cells was dropped for beginning to crystallise. r²SCAN relaxed the cells to zero pressure, though a cube keeps a shear stress of about 1 GPa, and aged them: it put a vacancy (neutral, and +2) or a proton at each O, or a hydride beside each metal atom, relaxed, undid that and relaxed again, and kept any form that was over 0.04 eV lower with no O–O or metal–metal bond. A wider search can still find lower ones. A sputtered or ALD film isn't made so, and its structure may differ.", "known_errors": "At three sites in r²SCAN with a whole hole, a 3×3×3 mesh in place of the four k-points changed the cross-section by 1% on average, and moved the edge and peaks by at most 0.1 eV, though a faint peak can come or go. No larger cell was tried, and no second code has repeated a spectrum.", "lab_check": "Six measured peaks of crystalline β-Ga₂O₃, In₂O₃ and Mg(OH)₂ were compared with our nearest ones. On the scale that we had fixed beforehand, from the highest peaks of ZnO and MgO, r²SCAN's with a whole hole were 1.0 eV off on average, or 30% of the peaks' spacing, which misses our bar of 15%. That matched different peaks of MgO, so after seeing the spectra we set the scale here on ZnO alone. On it the miss is 0.5 eV (15%) with a whole hole in either functional, which is no fresh test. Half a hole does as well on the oxides, but gives no separate first peak in the hydroxide. The heights weren't checked, and we found no measured spectrum of a film like these or of a defect.", "series": "O K edges: oxygen vacancies in amorphous In–Zn oxide (In:Zn = 1:2)", "cell": {"name": "cell 2, site 115", "atoms_with_no_defect": "In24 Zn48 O84", "side_Å": 12.53, "film's_density_g/cm³": 6.17}, "charge": "+2", "metals_about_the_vacant_site_in_the_perfect_film": "In3Zn", "atoms_within_4_Å_of_the_defect_or_described_below,_by_their_numbers_in_this_cell,_xyz_in_Å": "the vacant site: 0.00 0.00 0.00; In 6: 0.93 -1.26 1.75; O 75: -0.69 -2.11 0.90; Zn 32: 0.98 -0.29 -2.33; In 5: -2.41 -1.10 0.44; O 131: 2.53 -0.07 1.33; O 147: -0.56 2.36 -1.63; O 146: -2.18 -1.35 -1.56; In 17: -0.54 3.13 0.27; O 129: -2.83 0.70 1.33; O 123: 1.52 2.76 0.81; O 81: 2.15 1.20 -2.13; In 13: 2.98 1.33 -0.14; O 140: 0.40 0.38 3.28; O 120: 1.13 -2.17 -2.34; O 124: -0.54 0.12 -3.40; Zn 62: -2.29 0.33 -2.73; O 117: 2.29 -2.81 0.82; O 83: -1.03 2.77 2.30; In 7: -0.98 -2.91 -2.37; Zn 64: 1.71 -3.50 -0.92", "O": "atom 75", "is": "the most changed O within 4 Å", "neighbours_(and_how_many_O_each_metal_has)": "Zn at 1.95 Å (4 O), In at 2.02 Å (5 O), In at 2.04 Å (4 O)", "from_the_defect_Å": 2.39, "in_the_perfect_film": "Zn at 1.92 Å (4 O), In at 2.03 Å (5 O), In at 2.08 Å (6 O)", "moved_from_there_Å": 0.62, "initial-state_shift_in_r²SCAN_eV": 0.18, "of_which_the_change_from_the_perfect_film_eV": 0.64, "absorption_in_the_perfect_film": {"cross-section_in_Mb_at_every_0.5_eV_from_528_eV": {"r²SCAN, whole hole": "0.00 0.00 0.00 0.00 0.02 0.07 0.15 0.31 0.50 0.68 0.80 0.79 0.69 0.67 0.72 0.73 0.75 0.77 0.76 0.70 0.60 0.54 0.52 0.53 0.54 0.52 0.48 0.45 0.43 0.44 0.44 0.42 0.42 0.41 0.40 0.38 0.34 0.32 0.34 0.34 0.36", "r²SCAN, half a hole": "0.00 0.00 0.01 0.02 0.05 0.10 0.21 0.36 0.51 0.70 0.84 0.81 0.71 0.72 0.78 0.83 0.87 0.91 0.92 0.83 0.72 0.66 0.65 0.67 0.68 0.66 0.61 0.57 0.55 0.53 0.51 0.51 0.50 0.49 0.48 0.42 0.38 0.39 0.38 0.39 0.41", "LAK, whole hole": "0.00 0.00 0.00 0.01 0.03 0.07 0.16 0.32 0.50 0.66 0.77 0.77 0.69 0.68 0.72 0.73 0.76 0.75 0.72 0.66 0.57 0.51 0.49 0.50 0.51 0.50 0.47 0.44 0.43 0.44 0.44 0.42 0.42 0.40 0.39 0.37 0.33 0.31 0.32 0.34 0.36"}, "peaks_in_eV_(and_Mb)": {"r²SCAN, whole hole": "533.2 (0.82), 536.5 (0.77)", "r²SCAN, half a hole": "533.1 (0.85), 536.8 (0.93), 539.9 (0.68)", "LAK, whole hole": "533.2 (0.79), 536.2 (0.76)"}, "edge_eV": {"r²SCAN, whole hole": 531.34, "r²SCAN, half a hole": 531.14, "LAK, whole hole": 531.32}, "mean_energy_eV": {"r²SCAN, whole hole": 538.48, "r²SCAN, half a hole": 538.61, "LAK, whole hole": 538.46}}, "absorption_with_the_defect": {"cross-section_in_Mb_at_every_0.5_eV_from_528_eV": {"r²SCAN, whole hole": "0.00 0.00 0.00 0.00 0.02 0.08 0.18 0.29 0.48 0.69 0.79 0.76 0.71 0.66 0.65 0.73 0.82 0.90 0.82 0.66 0.62 0.60 0.56 0.50 0.45 0.43 0.40 0.38 0.37 0.38 0.38 0.38 0.38 0.39 0.37 0.35 0.34 0.36 0.35 0.34 0.34", "r²SCAN, half a hole": "0.00 0.00 0.00 0.01 0.04 0.11 0.21 0.36 0.53 0.68 0.76 0.79 0.74 0.64 0.70 0.85 1.00 1.05 0.94 0.87 0.83 0.75 0.69 0.64 0.60 0.55 0.49 0.46 0.47 0.47 0.46 0.45 0.45 0.45 0.42 0.39 0.40 0.39 0.38 0.38 0.36", "LAK, whole hole": "0.00 0.00 0.00 0.00 0.04 0.13 0.21 0.30 0.50 0.70 0.77 0.73 0.70 0.67 0.66 0.72 0.82 0.88 0.77 0.61 0.58 0.56 0.53 0.47 0.42 0.41 0.39 0.37 0.37 0.38 0.39 0.38 0.37 0.37 0.36 0.34 0.34 0.36 0.35 0.33 0.34"}, "peaks_in_eV_(and_Mb)": {"r²SCAN, whole hole": "533.0 (0.79), 536.5 (0.90)", "r²SCAN, half a hole": "533.5 (0.79), 536.3 (1.06)", "LAK, whole hole": "532.9 (0.77), 536.4 (0.88)"}, "edge_eV": {"r²SCAN, whole hole": 531.35, "r²SCAN, half a hole": 531.15, "LAK, whole hole": 531.27}, "mean_energy_eV": {"r²SCAN, whole hole": 538.36, "r²SCAN, half a hole": 538.47, "LAK, whole hole": 538.29}}, "change_from_the_perfect_film_eV": {"edge": {"r²SCAN, whole hole": 0.01, "r²SCAN, half a hole": 0.01, "LAK, whole hole": -0.05}, "mean energy": {"r²SCAN, whole hole": -0.12, "r²SCAN, half a hole": -0.14, "LAK, whole hole": -0.17}}, "run_times": ["r²SCAN ground state, with core levels and field gradients, in VASP, 2 runs (155 to 156 atoms): 468 to 508 s each on 16 vCPUs (AMD EPYC, Intel Xeon).", "r²SCAN single point with a core hole, and its absorption at that density, in VASP, 2 runs (155 to 156 atoms): 1,119 to 2,615 s each on 16 vCPUs (AMD EPYC).", "r²SCAN single point with half a core hole, and its absorption at that density, in VASP, 2 runs (155 to 156 atoms): 2,148 to 2,460 s each on 16 vCPUs (AMD EPYC).", "LAK single point with a core hole, and its absorption at that density, in VASP, 2 runs (155 to 156 atoms): 1,252 to 2,509 s each on 16 vCPUs (AMD EPYC).", "LAK ground state, with core levels and field gradients, in VASP, 2 runs (155 to 156 atoms): 742 to 753 s each on 16 vCPUs (AMD EPYC, Intel Xeon)."]}